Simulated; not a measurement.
{"step": "Si(CH3)3(OC(CF3)(CHC(CF3)(O)))* → Si(CH3)2(OC(CF3)(CHC(CF3)(O)))* + CH3*", "face": "Ru(0001)", "about": "Part of a network of reactions for the thermal atomic layer deposition of Ru on itself. The slab was cut from the crystal at rev-vdW-DF2's lattice (a = 2.711, c = 4.276 Å), and is 6.4 Å thick, with its lowest 50% of atoms held. In rev-vdW-DF2's tests of this slab with Cl, CO and an adatom, a finer k-mesh than the energies' moved an energy of adsorption by up to 0.01 eV (0.5%), a wider cell (where the site was the same) by 0.01 eV (0.6%), and more held layers by 0.07 eV (3.3%), where the percentages are of those energies' mean size.", "method": "Plane-wave PAW DFT in our DFT code. rev-vdW-DF2 made the structures and vibrations, from starts that learned potentials proposed, and r²SCAN+rVV10, optB88-vdW and RPBE are single points on those structures. optB88-vdW is close kin to rev-vdW-DF2, so their agreement shows little, and RPBE has no dispersion, so it binds large fragments too weakly. A star marks what is adsorbed. Each fragment is alone in its cell on a clean face, where a film that grows is crowded and rough. Energies are electronic, with no zero-point energy unless they say so. The slab is Ru100, with its lowest 50 atoms held, in a cell of 1.59 nm² by 25 Å, with a dipole correction. Its k-mesh is 2×2 shifted for structures and 3×3 shifted for energies, which are extrapolated from a Gaussian smearing of 0.2 eV. Each energy had a search for lower electronic states. rev-vdW-DF2's also tested for a magnet, and the other methods have spin only where it found one. Wavenumbers are with the slab held still, so by the reduced mass the stretch of a bond to one of its atoms is too low, by up to about half where that atom is much the lighter. Reactants and products are each at their lowest found, and apart, from runs that aren't among those timed here. For a metal complex that any cycle doses, a whole silane, H2, O2, O3 and N2O, that is only among the forms in which it lands from the gas. Free molecules and solids were relaxed in rev-vdW-DF2 too, in cells and meshes of their own, and each method has one cutoff for them and the slab. Atoms count as bonded within 1.22 times the sum of their covalent radii plus 0.1 Å, and hollows of different stacking aren't told apart.", "search": "The learned potential PET-MAD began 18 scans and 40 guesses with the bonds half made, and refined the lowest, which it also tried at 24 other places. Another learned potential climbed from 32 copies of the lowest tops. DFT tried 2 of the lowest paths, and a lower one may exist. Moves between sites and conformers are taken to be faster than the step. One calculator jumped between all these structures, which is the likely cause of any warning on its trajectory's energy.", "known_errors": ["Against 15 barriers of small molecules on Ru, Rh, Ir and NiAl, derived from measurements (three are those of functionals that match molecular beams, one of them RPBE), the mean absolute error was 0.41 eV (46% of the mean size) in rev-vdW-DF2, 0.50 (55%) in r²SCAN+rVV10, 0.35 (39%) in optB88-vdW and 0.16 (18%) in RPBE. On average rev-vdW-DF2 put the 7 from the gas 0.56 eV (77%) too low, the 5 splittings on the surface 0.29 eV (31%) too low and the 3 recombinations 0.28 eV (22%) too high. In rev-vdW-DF2, 29 differences between them of over 0.2 eV (0.87 on average) were 58% off, and 86% had the right sign. So rev-vdW-DF2 missed our pass mark (0.2 eV and 25%, with differences under 50% off and 85% right in sign). RPBE met it. Trends between faces are barely tested. No measured case had a halogen, a precursor or a large ligand, or was on Mo or a silicide.", "A random 162 steps were searched again on PET-MAD alone, about three times as hard and from another seed. In rev-vdW-DF2 its top was over 0.1 eV lower (about 14% of a typical barrier) in 24, and that much higher in 11. Only 10 of the lower ones were converged saddles that lead to the products, and those were at most 0.5 eV lower.", "As a test of the program alone, VASP made r²SCAN+rVV10 single points on the same structures for 1099 steps of smaller fragments without spin. Its barriers differed from our DFT code's by a mean 0.004 eV (0.6% of their mean size), and by at most 0.03."], "outcome": "The top is a saddle that was converged on DFT's forces, with a negative curvature along its mode. DFT relaxations from its two sides gave the structures before and after it. Those could stop at 0.05 eV/Å, so either may be a shelf and no true minimum.", "top_above_the_reactants_eV": {"rev-vdW-DF2": 0.83, "r²SCAN+rVV10": 0.89, "optB88-vdW": 0.93, "RPBE": 1.07, "range": "0.24 eV, 26% of their mean size (0.10 eV without RPBE)"}, "top_above_the_free_molecule_eV": {"rev-vdW-DF2": -1.96, "r²SCAN+rVV10": -2.64, "optB88-vdW": -1.9, "RPBE": 1.27, "range": "3.91 eV, 201% of their mean size (0.74 eV without RPBE)", "signs": "differ, but only by RPBE's"}, "reaction_energy_eV": {"rev-vdW-DF2": -0.63, "r²SCAN+rVV10": -0.66, "optB88-vdW": -0.38, "RPBE": -0.28, "range": "0.38 eV, 78% of their mean size (0.28 eV without RPBE)", "signs": "agree"}, "rates": {"about": "By transition-state theory, at kT/h over the highest in free energy of the top and the two sides, with no tunnelling, diffusion or count of equivalent paths. Where two fragments meet, a constant is per site, and is to be multiplied by both coverages. The adsorbate's atoms vibrate harmonically on a rigid slab, with imaginary modes and those under 50 cm⁻¹ raised to that, which understates the entropy of what is loosely bound.", "°C": [200, 300, 400], "forward": {"rev-vdW-DF2_zero_point_change_to_the_top_eV": -0.04, "rev-vdW-DF2_prefactor_over_the_top_at_300_°C_per_s": "1.3e+12", "log10_rate_constant_per_s": {"rev-vdW-DF2": [3.6, 5.1, 6.2], "r²SCAN+rVV10": [3.1, 4.7, 5.8], "optB88-vdW": [2.6, 4.3, 5.5], "RPBE": [1.1, 3.0, 4.4], "range": [2.5, 2.1, 1.8], "range_without_RPBE": [1.0, 0.8, 0.7]}}, "backward": {"rev-vdW-DF2_zero_point_change_to_the_top_eV": 0.05, "rev-vdW-DF2_prefactor_over_the_top_at_300_°C_per_s": "1.6e+13", "log10_rate_constant_per_s": {"rev-vdW-DF2": [-2.9, -0.1, 1.9], "r²SCAN+rVV10": [-3.8, -0.8, 1.3], "optB88-vdW": [-1.4, 1.2, 3.0], "RPBE": [-1.8, 0.8, 2.7], "range": [2.4, 2.0, 1.7], "range_without_RPBE": [2.4, 2.0, 1.7]}}, "from_the_gas": {"about": "Of an ideal gas that is trapped at every collision, and then either leaves or takes this step, on 15 sites a nm².", "collisions_per_site_and_s_at_10_Pa": [4800.0, 4400.0, 4000.0], "log10_chance_per_collision": {"rev-vdW-DF2": [0.0, 0.0, 0.0], "r²SCAN+rVV10": [0.0, 0.0, 0.0], "optB88-vdW": [0.0, 0.0, 0.0], "RPBE": [-21.6, -19.3, -17.7], "range": [21.6, 19.3, 17.7], "range_without_RPBE": [0.0, 0.0, 0.0]}}}, "in_rev-vdW-DF2": {"apart": {"Si(CH3)3(OC(CF3)(CHC(CF3)(O)))*": "O to 1 Ru; C to 1 Ru (×3); O to 2 Ru", "CH3*": "C to 3 Ru", "Si(CH3)2(OC(CF3)(CHC(CF3)(O)))*": "Si to 3 Ru; H to 1 Ru; O to 1 Ru; C to 1 Ru (×3); O to 2 Ru"}, "along_the_path": {"before": {"eV_against_the_top_on_the_structures_mesh": -0.83, "parting_Si5–C10_Å": 1.87, "bonded": "O to 1 Ru; C to 1 Ru (×3); O to 2 Ru"}, "top": {"eV_against_the_top_on_the_structures_mesh": 0.0, "parting_Si5–C10_Å": 2.01, "bonded": "Si to 1 Ru; C to 1 Ru (×4); O to 1 Ru; O to 2 Ru"}, "after": {"eV_against_the_top_on_the_structures_mesh": -0.79, "parting_Si5–C10_Å": 2.75, "bonded": "Si to 2 Ru; C to 2 Ru; H to 1 Ru; O to 1 Ru; C to 1 Ru (×3); O to 2 Ru"}}, "at_the_top": {"bonds_to_the_slab_Å": {"Si5–Ru(s)": [2.77], "C10–Ru(s)": [2.37], "O14–Ru(s)": [2.16], "C15–Ru(s)": [2.15], "C16–Ru(s)": [2.3], "C18–Ru(s)": [2.15], "O19–Ru(s)": [2.13, 2.32]}, "own_bonds_Å": {"C1–Si5": 1.88, "Si5–C6": 1.88, "Si5–C10": 2.01, "Si5–O14": 1.77, "O14–C15": 1.41, "C15–C16": 1.45, "C16–C18": 1.47, "C18–O19": 1.39, "C18–C20": 1.53, "C20–F21": 1.36, "C20–F22": 1.36, "C20–F23": 1.36, "C15–C24": 1.52, "C24–F25": 1.35, "C24–F26": 1.36, "C24–F27": 1.37}, "bader_charge_e": -1.06, "bader_charges_e": {"C1": -0.72, "Si5": 2.63, "C6": -0.72, "C10": -0.68, "O14": -1.28, "C15": 0.4, "C16": -0.11, "C18": 0.44, "O19": -0.99, "C20": 1.71, "F21": -0.65, "F22": -0.62, "F23": -0.64, "C24": 1.71, "F25": -0.64, "F26": -0.62, "F27": -0.64}, "work_function_eV": {"clean": 5.29, "with_it": 4.87}, "d_band_centre_of_the_bonded_atoms_when_clean_eV": -1.46, "largest_move_of_a_slab_atom_Å": 0.16, "wavenumbers_cm-1": "192i 49 56 59 64 72 83 86 98 109 116 137 165 170 186 202 214 226 229 243 263 281 303 313 331 342 367 380 420 444 461 483 495 513 541 548 597 605 632 642 675 677 687 723 760 761 764 780 805 816 875 941 956 1019 1040 1076 1088 1143 1148 1166 1201 1240 1245 1249 1311 1354 1384 1394 1397 1407 1421 2481 2893 2901 2955 2963 3019 3029 3032 3049 3050", "structure_Å": "C1 0.00 0.00 4.14; H2 -0.31 -0.94 4.61; H3 -0.06 0.80 4.89; H4 1.05 -0.10 3.83; Si5 -1.12 0.43 2.69; C6 -2.85 0.87 3.27; H7 -3.50 -0.02 3.30; H8 -3.35 1.63 2.64; H9 -2.80 1.29 4.29; C10 -0.25 2.21 2.36; H11 -0.46 3.10 1.68; H12 -0.82 2.55 3.24; H13 0.82 2.17 2.62; O14 -1.42 -1.19 2.04; C15 -1.00 -2.54 2.13; C16 0.35 -3.06 2.14; H17 0.40 -4.04 2.61; C18 1.69 -2.45 2.00; O19 1.80 -1.08 1.77; C20 2.66 -2.91 3.09; F21 3.94 -2.51 2.85; F22 2.32 -2.38 4.30; F23 2.67 -4.26 3.24; C24 -1.98 -3.26 3.04; F25 -1.77 -4.59 3.12; F26 -1.93 -2.77 4.31; F27 -3.28 -3.08 2.63; Ru(s) -0.73 1.49 0.16; Ru(s) -2.05 -0.87 0.00; Ru(s) -0.72 -3.23 0.11; Ru(s) 2.01 -3.20 0.01; Ru(s) 0.73 -0.80 -0.05; Ru(s) 3.32 -0.82 0.04"}}, "notes": ["Si(CH3)3(OC(CF3)(CHC(CF3)(O)))* is taken as it lands from the gas, with no full bond from its Si to the slab. A form with one may be much lower, and may be the one in which it lands on another face.", "Whatever has over nine atoms other than H is in a wider cell than the rest. Each energy is taken against its own cell's clean slab.", "In RPBE the reactant lies above the free molecule at this structure, so that method's rates here mean little."], "run_times": ["a search for a fragment's poses with the learned potential PET-MAD (127 atoms): 1,736 s on 16 vCPUs (Intel Xeon).", "a search for a step's saddles with the learned potential PET-MAD (127 atoms): 3,519 s on 16 vCPUs (AMD EPYC).", "rev-vdW-DF2 search for a saddle and its ends in our DFT code, with the learned potential PET-MAD choosing the steps (127 atoms): 1,332 s on 16 vCPUs (AMD EPYC).", "rev-vdW-DF2 relaxation of a slab in our DFT code (100 atoms): 82 s on 16 vCPUs (AMD EPYC).", "rev-vdW-DF2 single point on a slab in our DFT code, with a search for lower electronic states, 3 runs (100 to 127 atoms): 47 to 1,592 s each on 16 vCPUs (AMD EPYC).", "r²SCAN+rVV10 single point on a slab in our DFT code, with a search for lower electronic states, 2 runs (100 to 127 atoms): 266 to 554 s each on 16 vCPUs (AMD EPYC).", "optB88-vdW single point on a slab in our DFT code, with a search for lower electronic states, 2 runs (100 to 127 atoms): 78 to 269 s each on 16 vCPUs (AMD EPYC, Intel Xeon).", "RPBE single point on a slab in our DFT code, with a search for lower electronic states, 2 runs (100 to 127 atoms): 54 to 85 s each on 16 vCPUs (AMD EPYC).", "searches for saddles and their ends with a learned potential, and not DFT (127 atoms): 29 s on one shared H100.", "rev-vdW-DF2 force constants of an adsorbate by finite differences in our DFT code, 5 runs (127 atoms): 1,491 to 5,439 s each on 16 vCPUs (AMD EPYC, Intel Xeon)."]}